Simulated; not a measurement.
{"formula": "BiHfTaO6", "space_group": "P-31c", "property": "band gap", "method": {"name": "HSE06, without phonons or spin–orbit coupling, but for the values that name the coupling", "program": "dft", "known_error": "In our tests on 25 oxides of early transition metals to which it gave 2 to 4 eV, HSE06 missed the measured gap, mostly an edge of absorption, by 0.4 eV on average, and was usually too wide."}, "notes": ["The change that spin–orbit coupling makes to the gap is from HSE06 made self-consistent with it."], "structure": {"cell": {"a": 5.396, "c": 9.802}, "sites": [["Bi", "2b", 0, 0, 0], ["Hf", "2c", "1/3", "2/3", 0.25], ["Ta", "2d", "2/3", "1/3", 0.25], ["O", "12i", 0.0123, 0.3704, 0.6392]], "relaxed_in": "r²SCAN", "starting_structure": "a calculated one from the Alexandria database"}, "values": {"band_gap_eV": 3.55, "gap_type": "indirect", "valence_top_at": "Γ", "conduction_bottom_at": "M", "least_direct_gap_eV": 4.13, "least_direct_gap_at": "Γ", "band_gap_with_spin_orbit_eV": 2.92, "least_direct_gap_with_spin_orbit_eV": 3.19}, "ground_state": {"method": "r²SCAN", "program": "dft", "energy_above_hull_meV_per_atom": 70, "band_gap_eV": 2.82, "band_gap_with_spin_orbit_eV": 2.26, "magnetic_order": "none"}, "run_times": {"this_property": ["HSE06 single point (18 atoms, 48 k-points): 18 s on 16 vCPUs (AMD EPYC).", "HSE06 single point with band energies (18 atoms, 18 k-points, bands at 1 k-point): 20 s on 16 vCPUs (AMD EPYC).", "HSE06+SOC single point with band energies (18 atoms, 18 k-points, bands at 1 k-point): 83 s on 32 vCPUs (AMD EPYC).", "Together these used 54 vCPU-minutes."]}}